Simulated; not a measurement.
{"formula": "CsCrP2O7", "space_group": "P2_1/c", "property": "lattice thermal conductivity", "of": {"temperature_K": 600}, "method": {"name": "the phonons' Boltzmann equation with three-phonon, four-phonon and isotope scattering but none by spins, and wave-like tunnelling between branches, on forces from r²SCAN+U", "program": "The DFT code, phono3py 4.13 and FourPhonon 1.3, with our own scripts for the force constants", "known_error": "In our test of r²SCAN near 300 K on 7 crystals with such strongly damped phonons, it was typically a factor of 1.4 from the measured value, and mostly too low. None of those was a metal or a magnet, or held hydrogen."}, "notes": ["The crystal is taken as perfectly ordered, and any mixing of its elements on one kind of site, as in a solid solution, would usually lower the conductivity, and greatly if their masses differ widely.", "The conductivity is a mean over directions, for the perfect lattice as it is at 0 K, whether or not that survives to this temperature.", "The force constants were fitted to the forces in 70 randomly displaced supercells, with Born charges found by perturbation theory with PBEsol+U, on the crystal as relaxed in that, with a U of 2.8 eV on Cr.", "The forces are those of the antiferromagnetic state that was calculated, at 0 K. Heat that the spins carry is left out, and so is their scattering of phonons. That scattering would lower the lattice's part, above all where the spins are disordered. In our test at 300 K, MnF₂, MnO and MnTe, and NiO and Fe₂O₃ with a U, came out at 0.7 to 1.4 times their measured conductivities, but Cr₂O₃ at 3.4 times.", "The strongest bonds set the cubic forces' share, which says little of a loosely held atom.", "The carriers' medians are weighted by the heat that each mode carries, and that of the free path needn't be the product of the other two. These medians follow whichever modes still carry the heat, so more scattering can raise them.", "Branches are counted from the lowest at each wavevector.", "The phonons' mesh has 125 wavevectors, and a listed mode's share of the heat is that of all its equivalent wavevectors together. The modes nearest Γ also stand for the longer waves that the mesh misses, so their shares, and those of the lowest frequencies, depend on the mesh. The four-phonon rates are sampled at random, so the lifetime and share of a mode that is scattered mostly that way can be far off.", "Tunnelling between branches is in the conductivity, and is left out of the shares of the heat and of the medians.", "The heat capacity and the diffusivity too are the vibrations' alone.", "Wavevectors q are in the reciprocal axes of the conventional cell.", "The remaining notes are on the crystal's structure and ground state.", "In our tests on oxides, the gap in r²SCAN with a U missed measured ones by 0.5 eV on average, and was about as often too wide as too narrow.", "r²SCAN+U can choose the wrong magnetic order, or give one to a crystal that really has none."], "caution": "Some of these results are doubtful; see the notes after them.", "values": {"conductivity_W_per_m_K": 1.2, "conductivity_by_axis_W_per_m_K": {"a": 1.1, "b": 1.1, "c": 1.3}, "isotopically_pure_conductivity_W_per_m_K": 1.2, "conductivity_in_100_nm_grains_W_per_m_K": 1.1, "conductivity_by_axis_within_one_100_nm_grain_W_per_m_K": {"a": 1.1, "b": 0.99, "c": 1.3}, "frequency_below_which_heat_is_carried_in_100_nm_grains_cm-1": {"50%": 89, "90%": 485}, "percent_of_heat_by_the_lowest_three_branches_in_100_nm_grains": 32, "lattice_thermal_diffusivity_mm2_per_s": 0.46, "isochoric_heat_capacity_MJ_per_m3_K": 2.56, "heat_carriers": {"median_free_path_nm": 2.0, "median_speed_km_per_s": 1.9, "median_lifetime_ps": 1.6, "percent_of_heat_capacity_that_carries_half_the_heat": 2.0}, "frequency_below_which_heat_is_carried_cm-1": {"50%": 73, "90%": 477}, "percent_of_heat_by_frequency_cm-1": {"0 to 100": 56, "100 to 200": 18, "200 to 300": 7, "300 to 400": 8, "400 to 500": 3, "500 to 600": 2, "600 to 700": 0, "700 to 800": 0, "800 to 900": 0, "900 to 1000": 1, "over 1000": 4}, "percent_of_heat_by_branch": {"1": 16, "2": 17, "3": 5, "4": 0, "5": 4, "6": 3, "7 to 132": 54}, "modes_that_carry_the_most_heat": [{"branch": 2, "at": "q = (0, 1/5, 0)", "equivalent_wavevectors": 2, "frequency_cm-1": 27, "speed_km_per_s": 3.5, "lifetime_ps": 17, "percent_of_heat": 5.7}, {"branch": 3, "at": "q = (0, 1/5, 0)", "equivalent_wavevectors": 2, "frequency_cm-1": 35, "speed_km_per_s": 4.1, "lifetime_ps": 8.4, "percent_of_heat": 3.7}, {"branch": 1, "at": "q = (1/5, 1/5, 0)", "equivalent_wavevectors": 4, "frequency_cm-1": 32, "speed_km_per_s": 2.3, "lifetime_ps": 9.2, "percent_of_heat": 2.9}, {"branch": 2, "at": "q = (1/5, 0, 0)", "equivalent_wavevectors": 2, "frequency_cm-1": 35, "speed_km_per_s": 3.1, "lifetime_ps": 7.9, "percent_of_heat": 2.8}, {"branch": 2, "at": "q = (0, 0, 1/5)", "equivalent_wavevectors": 2, "frequency_cm-1": 26, "speed_km_per_s": 2.8, "lifetime_ps": 10, "percent_of_heat": 2.8}, {"branch": 1, "at": "q = (0, 1/5, 0)", "equivalent_wavevectors": 2, "frequency_cm-1": 20, "speed_km_per_s": 2.9, "lifetime_ps": 12, "percent_of_heat": 2.6}, {"branch": 1, "at": "q = (0, 0, 1/5)", "equivalent_wavevectors": 2, "frequency_cm-1": 25, "speed_km_per_s": 2.8, "lifetime_ps": 8.7, "percent_of_heat": 2.4}, {"branch": 1, "at": "q = (1/5, 1/5, −1/5)", "equivalent_wavevectors": 4, "frequency_cm-1": 36, "speed_km_per_s": 2.3, "lifetime_ps": 7.1, "percent_of_heat": 2.1}], "heat_capacity_weighted_anharmonic_linewidth_percent_of_frequency": 4.6, "cubic_forces_at_classical_thermal_displacements_percent_of_harmonic": 18, "four_phonon_percent_of_heat_carrying_phonons_scattering": 21, "tunnelling_percent_of_conductivity": 49}, "structure": {"cell": {"a": 7.689, "b": 9.898, "c": 8.348, "beta": 104.98}, "sites": [["Cs", "4e", 0.197, 0.2049, 0.04], ["Cr", "4e", 0.2407, 0.6016, 0.2592], ["P", "4e", 0.1292, 0.5947, 0.8335], ["P", "4e", 0.4232, 0.6264, 0.6827], ["O", "4e", 0.0173, 0.0031, 0.7673], ["O", "4e", 0.0935, 0.738, 0.7652], ["O", "4e", 0.1548, 0.5846, 0.0172], ["O", "4e", 0.3151, 0.5459, 0.7964], ["O", "4e", 0.318, 0.6022, 0.5059], ["O", "4e", 0.3889, 0.0668, 0.7698], ["O", "4e", 0.434, 0.7255, 0.2361]], "relaxed_in": "r²SCAN+U (U = 1 eV on Cr)", "starting_structure": "a calculated one from the Materials Project"}, "ground_state": {"method": "r²SCAN+U", "program": "dft", "energy_above_hull_meV_per_atom": 0, "magnetic_order": "antiferromagnetic"}, "notes_on_the_results": {"notes": ["The conductivity would be 18% higher without four-phonon scattering, and unchanged in the relaxation-time approximation.", "Our own correction for the longest sound waves, which phono3py's mesh samples poorly, gives 7% of the conductivity.", "The grains' walls are taken to scatter every phonon. The conductivity in grains includes 0.57 W/(m K) of tunnelling, which was calculated again with the walls' scattering added to the modes' widths. The values by axis within one grain include tunnelling.", "Tunnelling isn't calculated again for the mean values without four-phonon scattering and with one isotope of each element, but is held at 0.57 W/(m K).", "By the fitted force constants, the lowest optical mode at Γ is 44 cm⁻¹, with 97% of its kinetic energy on Cs; and the lowest mode of the waves that double the cell, at q = (1/2, 0, 0), is 41 cm⁻¹, with 95% of its kinetic energy on Cs. A mode can be low because its atoms are heavy, so these shares needn't show which atom is held most loosely.", "At 600 K its phonons are strongly damped. Heat then also shifts their frequencies, which is left out, and can change the value by a third or more.", "A separate calculation of its harmonic spectrum, by frozen waves, found no imaginary mode at its own wavevectors."]}, "run_times": {"this_property": ["Drawing of randomly displaced supercells: 5 s on 4 vCPUs (AMD EPYC).", "r²SCAN+U single point, 74 runs (spin-polarised): from 20 s (132 atoms, 1 k-point) to 4.0 min (220 atoms, 4 k-points) on 16 vCPUs, summing to 87 min.", "PBEsol+U single point, 2 runs (44 atoms, spin-polarised): 24 s (16 k-points) and 40 s (72 k-points) on 16 vCPUs.", "PBEsol+U relaxation (44 atoms, 16 k-points, spin-polarised, 6 steps): 50 s on 16 vCPUs (Intel Xeon).", "PBEsol+U single point with band energies, 3 runs (44 atoms, 72 k-points, spin-polarised): from 1.7 min (bands at 43 k-points) to 3.2 min (bands at 69 k-points) on 16 vCPUs (Intel Xeon), summing to 7.0 min.", "PBEsol+U DFPT permittivity and Born charges with their ground state (44 atoms, 36 k-points, further k-points of its own for the field's response, spin-polarised): 3.5 min on 16 vCPUs (Intel Xeon).", "phono3py and FourPhonon, phonon Boltzmann transport with three-phonon scattering and randomly sampled four-phonon processes, after a fit of force constants to given forces (44 atoms, 125 three-phonon q-points): 17 min on 16 vCPUs (AMD EPYC).", "Together these used 31 vCPU-hours."]}}